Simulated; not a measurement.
{"formula": "RbAgH2Br4", "space_group": "I222", "property": "spin–orbit splittings at the band edges", "method": {"name": "r²SCAN with spin–orbit coupling", "program": "dft", "known_error": "In our tests on 11 semiconductors with no atom heavier than tellurium, r²SCAN's split-off energies were typically 5% under the measured ones (in Carrier and Wei, arXiv:cond-mat/0403409), while its gaps are usually too narrow, and its spin splittings have had only one test against measurement (Sakano et al., arXiv:1205.3005)."}, "notes": ["The bands, and so the gap, were made self-consistent with spin–orbit coupling, with no atom moved.", "Coordinates of k are in the reciprocal axes of the conventional cell.", "The remaining notes are on the crystal's structure and ground state.", "r²SCAN+rVV10 puts Cu's and Ag's filled d levels too high, so such a compound's gap is typically 1 to 2 eV too narrow, and can close."], "values": {"r²SCAN_gap_without_the_coupling_eV": 3.48, "r²SCAN_gap_with_the_coupling_eV": 3.45, "valence_top_at": "near k = (0, 0, 0.92)", "conduction_bottom_at": "Γ", "valence_spin_splitting_meV": 29, "valence_spin_splitting_coefficient_α_eV_Å": 0.24, "conduction_spin_splitting_meV": 0, "conduction_spin_splitting_coefficient_α_eV_Å": "under 0.05"}, "structure": {"cell": {"a": 6.295, "b": 7.946, "c": 8.5}, "sites": [["Rb", "2a", 0, 0, 0], ["Ag", "2c", 0, 0, 0.5], ["H", "4j", 0, 0.5, 0.1803], ["Br", "8k", 0.2014, 0.3563, 0.8109]], "relaxed_in": "r²SCAN+rVV10", "starting_structure": "a calculated one from the Alexandria database"}, "ground_state": {"method": "r²SCAN+rVV10", "program": "dft", "energy_above_hull_meV_per_atom": 24, "magnetic_order": "none"}, "notes_on_the_results": {"notes": ["Without the coupling, neither edge is a threefold level that lies clear of the other bands, so no split-off energy is given.", "Spins at the valence edge: the band's two branches lie 29 meV apart. The edge lies 0.062 Å⁻¹ from the zone-boundary point k = (0, 0, 1), where time reversal makes them meet, and 7.7 meV higher than the band there. Near that point they part by 2αk, with a linear coefficient α of 0.24 eV Å along [0 0 1], 0.15 along [1 0 0], and 0.05 at right angles to both. The spins point towards the point or away from it, in a radial pattern, one way where k lies along [0 0 1] and the other way where it lies across that. Their component along any one axis makes up at most 70% of their squared length, with each direction of k weighted by its splitting squared. Rashba's pattern makes up 0% of the spins' squared length, with the same weights.", "Spins at the conduction edge: the band's two branches lie within 1 meV of each other. Near Γ they have no splitting that is linear in k, or one with a coefficient under 0.05 eV Å. The fit gives about 0.028, which is too small to be resolved here."]}, "run_times": {"this_property": ["r²SCAN single point, 2 runs (8 atoms): 12 s (45 k-points) and 19 s (192 k-points) on 4 vCPUs (Intel Xeon).", "r²SCAN single point with band energies, 3 runs (8 atoms, 45 k-points): from 11 s (bands at 15 k-points) to 20 s (bands at 23 k-points) on 4 vCPUs (Intel Xeon), summing to 48 s.", "r²SCAN+SOC single point with band energies (8 atoms, 45 k-points, with a search for the band edges over many further k-points): 37 s on 16 vCPUs (Intel Xeon).", "Together these used 15 vCPU-minutes."]}}